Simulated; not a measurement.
{"formula": "Cu3N", "space_group": "Pm-3m", "property": "point defect", "of": {"defect": "Cr on Cu's site"}, "method": {"name": "DD-RSH-CAM supercell at one k-point, with the atoms held where r²SCAN left them after a search in PBEsol, and corrected for its size", "program": "VASP 6.6.1, with our DFT code for the band gap and the permittivities, and pydefect 0.10.1 for the correction", "known_error": "Only four levels of V to Ni in semiconductors were checked, which were 0.5 eV from measured ones on average and up to 1.2."}, "notes": ["Where Cr has a partly filled d or f shell, its levels are less sure, since its structures and spins are r²SCAN's, and a hybrid too can misplace such a shell.", "Only the nearest neighbours are listed, so longer bonds may be left out."], "caution": "The crystal's structure or ground state is in some doubt; see the notes after the results.", "structure": {"cell": {"a": 3.788}, "sites": [["Cu", "3c", 0, 0.5, 0.5], ["N", "1b", 0.5, 0.5, 0.5]], "relaxed_in": "r²SCAN", "starting_structure": "a measured one from the Crystallography Open Database"}, "values": {"host_band_gap_eV": 1.28, "stable_charges": [0], "transition_levels": []}, "ground_state": {"method": "r²SCAN", "program": "our DFT code", "energy_above_hull_meV_per_atom": 242, "magnetic_order": "none"}, "notes_on_the_results": {"notes": ["Charges from +3 to −1 were calculated, in a supercell of 64 atoms whose images lie 10.7 Å apart. There, at one mean-value k-point, away from Γ, VASP relaxed 23 defect structures with PBEsol, and then, with r²SCAN, the best at each charge that the defect held. A relaxation stops, often at its first step in the second functional, once it is predicted to gain under 4 meV more in the first or 8 meV in the second, and that gain is counted. One that runs out of steps may have up to 50 meV left. The size correction (after Kumagai and Oba) uses a static permittivity of 12.9.", "VASP then ran DD-RSH-CAM on one of the defect's structures and on the perfect cell, with the atoms held. Those are the states that were stable in r²SCAN or might become so, and the hybrid hasn't tested any other charge. The valence-band top is the perfect cell's highest level, moved by r²SCAN's step from its k-point to the true top, and the gap of 1.3 eV is DD-RSH-CAM's by our DFT code. DD-RSH-CAM's share of exact exchange falls from 100% at short range to 8% at long range, which is the inverse of the crystal's electronic permittivity, and is half way between at 0.4 Å. In our tests DD-RSH-CAM gives Cu₂O its measured gap, but makes those of CuCl, CuBr and CuI 0.5 to 0.8 eV too wide.", "The defect is neutral at every Fermi level, with no level found in the gap. No positive state was found to be stable in the gap. No negative state was found to be stable in the gap.", "Counting from the valence-band top, the study from r²SCAN's energies, in HSE06's gap of 0.9 eV, has no level in the gap.", "At a charge of 0, with five unpaired electrons and 88% of the atoms' spin on one Cr, it has 2 N at 2.00 Å, where Cu had 2 N at 1.89 Å.", "The remaining notes are on the crystal's structure and ground state.", "Learned potentials relaxed some other structures of this formula and put them higher, and DFT didn't calculate them, so one may still be lower.", "In r²SCAN, a gap as narrow as this crystal's is often half the real one, or less."]}, "run_times": {"this_property": ["Our DFT code, r²SCAN DFPT permittivity and Born charges with their ground state (4 atoms, 500 k-points, 5,324-point k-mesh for the density and further k-points of its own for the field's response): 42 s on 4 vCPUs (AMD EPYC).", "Our DFT code, RPA@r²SCAN dielectric matrix at one q-point with its ground state (4 atoms, 2×2×2 k-mesh, 488 empty bands, 150 eV screening cutoff): 3 s on 4 vCPUs (AMD EPYC).", "Our DFT code, DD-RSH-CAM single point (4 atoms, 256 k-points): 7 s on 16 vCPUs (Intel Xeon).", "Our DFT code, DD-RSH-CAM's screened stand-in single point with band energies (4 atoms, 256 k-points, bands at 1 k-point): 10 s on 16 vCPUs (AMD EPYC).", "Our DFT code, r²SCAN single point (4 atoms, 256 k-points): 4 s on 4 vCPUs (AMD EPYC).", "Our DFT code, HSE06 single point with band energies (4 atoms, 256 k-points, bands at 1 k-point): 12 s on 16 vCPUs (AMD EPYC).", "Our DFT code, HSE06 single point (4 atoms, 256 k-points): 6 s on 16 vCPUs (AMD EPYC).", "Our DFT code, r²SCAN single point with band energies (4 atoms, 500 k-points, bands at 4 k-points): 5 s on 4 vCPUs (AMD EPYC).", "Our DFT code, r²SCAN DFPT Γ-point phonons, permittivity and Born charges with their ground state (4 atoms, 500 k-points, 5,324-point k-mesh for the density and further k-points of its own for the field's response): 89 s on 4 vCPUs (Intel Xeon).", "pydefect, finite-size charge corrections, 25 runs: 2 to 4 s each on 4 vCPUs (AMD EPYC), summing to 71 s.", "Its runs, timed or not, include those on the perfect crystal, and the semilocal search for the defect's structures."]}}